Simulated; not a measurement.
{"property": "hyperfine couplings of a paramagnetic defect, as ESR and ENDOR would see them", "host": "zinc-blende GaP", "formula": "GaP", "defect": "Zn on a site of Ga next to an interstitial H", "symbol": "Zn_Ga–H_i", "charge": -1, "spin_S": "1/2", "method": "Every coupling is calculated by DFT, and not measured, in the plane-wave PAW program VASP 6.6.1 (a patched build), with the tensors as in Szász, Hornos, Marsman and Gali (Phys. Rev. B 88, 075202). Each is under its method's name: the screened hybrid HSE06; DD-PBE0, an unscreened hybrid with a share of 1/ε∞ = 0.107 of exact exchange (with ε∞ from r²SCAN in our DFT code); the meta-GGA r²SCAN; or the GGA PBEsol. With less exact exchange a trapped carrier tends to spread further. The cell has 216 sites, on r²SCAN's lattice from our DFT code, with one mean-value k-point, a cutoff of 400 eV and the PAW files Ga_GW, H, P_GW and Zn_GW. The starting structure and the spin came from an earlier search over sites, shapes and spins, in r²SCAN and HSE06 in our DFT code. HSE06 relaxed it at that spin, aiming at forces under 0.05 eV/Å. Each method was then made self-consistent at that one structure and spin, from HSE06's orbitals. To show the one k-point's error, which is probably smaller in the hybrids, PBEsol was also run on a 2×2×2 Monkhorst–Pack mesh. It leaves out the frozen core's polarisation at Ga, P and Zn. No quadrupole coupling is given for Ga, as the field gradient there depends too much on the PAW file or on spin–orbit coupling. The calculation is scalar-relativistic, with no spin–orbit coupling, and so has no g shift and no orbital term. It has no vibrations either. Nuclear spins, moments and abundances are from EasySpin's table, after Stone (IAEA INDC(NDS)-0658 and 0650). For Zn the quadrupole moment is from Stone's later table (INDC(NDS)-0833).", "lab_check": "For nuclei other than transition-metal guests' own, the method passed its check against 73 measured couplings of 45 centres: HSE06's median error in a coupling's size was 7%, with 65 within 30%. DD-PBE0's was 7%, r²SCAN's 10% and PBEsol's 19%. HSE06's median error in 16 measured quadrupole couplings' sizes was 8%, and 58 of 71 centres had the point group of their source's model. Signs weren't checked, and many of the measured values were read from abstracts or from others' tables. Another 8 measured centres have no finished calculation.", "known_error": "In tests in HSE06 on a few centres, the largest coupling of the atom with the most spin changed by up to 7% in a cell twice as large (5 centres, in SiC, AlN, Si₃N₄ and HfO₂), by up to 3% with a higher cutoff and finer grids (9 centres), and by under 1% when relaxed further (10). In the first two of those tests, weaker couplings changed by up to 11% and 6%. All of those were at the Γ point. For five more centres in smaller cells of InGaZnO₄, In₂O₃ and ZnO, three of them at a mean-value point, the higher cutoff and finer grids changed none by over 4%. In narrower gaps the spin reaches further, and the errors are larger: for Se⁺ in Si, in PBEsol, 512 sites on a mesh changed the nearest Si's coupling by about 20%, and a weaker one by over a factor of two. Each PAW file was tested on a few small radicals or free ions, against all-electron X2C in PySCF in the same functional, with the coupling's operator by our own code. Each isotope below has VASP's error in a for the worst test with s-like spin, and for the worst with pure p or d spin, whose a comes from polarisation alone, where there was such a test. Those errors are percentages of the all-electron HSE06 value, and a positive one lies on the side away from zero. With p or d spin, much of r²SCAN's and PBEsol's difference from HSE06 in a is this error in the core's treatment, so b and the atoms' spins compare the functionals more fairly. The field gradients weren't tested in that way. Quadrupole couplings of B, Zn, Ga, Ge and In may be somewhat off. Searching 61 defects again, with three times the random moves, found a lower state at 7 of their 183 stable charges (4%).", "definitions": "Couplings are for H = S·A·I, with the state's whole spin S, and include the sign of the isotope's magnetic moment. The isotropic part a is the contact term. The axial part b is half of the dipolar principal value of largest size, so an axial tensor has a + 2b along its axis and a − b across it. At g = 2, 28.0 MHz splits a line by 1 mT. Vzz is the electric field gradient's principal value of largest size, and η is |Vxx − Vyy|/|Vzz|. In the methods other than HSE06, b and Vzz are from the principal values whose axes lie nearest to HSE06's. An atom's spin is the net spin, in electrons, of all the space that is nearer to it than to any other atom, so a vacancy's is shared among its neighbours. The parts by angular momentum are those within its PAW sphere, which misses much of a diffuse orbital and can take in some of a neighbour's. Places are in Å from the defect's middle. They and the axes are in the Cartesian frame of the primitive cell below. A small v is a vacancy.", "notes": ["In the search this charge was never the lowest, at any Fermi level in the gap, so it would be seen only out of equilibrium, as after light or irradiation."], "structure_in_HSE06": {"in_words": "One Zn lies on a 4-fold site of Ga, with 4 P at 2.33 to 2.42 Å and 1 H at 2.44 Å. One H lies between the sites, with 1 P at 1.51 Å. Those two atoms are 2.44 Å apart.", "atoms_as_element_x_y_z_spin": ["Zn 0.18 0.16 -1.20 0.03", "H -0.18 -0.16 1.20 0.21", "P -1.09 -1.10 0.43 0.10", "P -1.26 1.49 -2.47 0.01", "P 1.50 -1.27 -2.47 0.01", "P 1.50 1.49 0.26 0.00", "Ga -2.66 0.12 1.68 0.02", "Ga 0.13 -2.66 1.68 0.02", "P -1.25 1.49 3.01 0.00", "P 1.50 -1.26 3.01 0.00", "Ga 0.15 2.82 1.63 0.00", "Ga 2.83 0.13 1.62 0.00", "Ga 0.12 0.11 4.35 0.00", "Ga -2.57 -2.59 -1.05 0.27"]}, "spin_on_all_atoms_by_element": {"HSE06": {"Ga": 0.42, "H": 0.21, "P": 0.34, "Zn": 0.03}, "DD-PBE0": {"Ga": 0.41, "H": 0.2, "P": 0.36, "Zn": 0.03}, "r²SCAN": {"Ga": 0.41, "H": 0.2, "P": 0.35, "Zn": 0.03}, "PBEsol": {"Ga": 0.41, "H": 0.18, "P": 0.38, "Zn": 0.03}, "PBEsol on the mesh": {"Ga": 0.41, "H": 0.18, "P": 0.38, "Zn": 0.03}}, "isotopes": {"¹H": {"I": "1/2", "γ/2π_MHz/T": 42.577, "natural_abundance_percent": 99.9885, "tests_on_radicals": {"with s-like spin": {"all_electron_a_in_HSE06_MHz": 1440, "VASP's_error_percent": {"HSE06": 0, "r²SCAN": 1, "PBEsol": 0}}}}, "⁶⁷Zn": {"I": "5/2", "γ/2π_MHz/T": 2.669, "Q_barn": 0.122, "natural_abundance_percent": 4.1, "tests_on_radicals": {"with s-like spin": {"all_electron_a_in_HSE06_MHz": 577, "VASP's_error_percent": {"HSE06": -2, "r²SCAN": -1, "PBEsol": 0}}, "VASP's_error_in_b_in_HSE06_percent": 3}}, "⁶⁹Ga": {"I": "3/2", "γ/2π_MHz/T": 10.248, "Q_barn": 0.171, "natural_abundance_percent": 60.108, "tests_on_radicals": {"with s-like spin": {"all_electron_a_in_HSE06_MHz": 1783, "VASP's_error_percent": {"HSE06": 1, "r²SCAN": -4, "PBEsol": 1}}, "with pure p spin": {"all_electron_a_in_HSE06_MHz": -310, "VASP's_error_percent": {"HSE06": 6, "r²SCAN": 39, "PBEsol": 2}}, "VASP's_error_in_b_in_HSE06_percent": 3}}, "³¹P": {"I": "1/2", "γ/2π_MHz/T": 17.251, "natural_abundance_percent": 100.0, "tests_on_radicals": {"with s-like spin": {"all_electron_a_in_HSE06_MHz": 1159, "VASP's_error_percent": {"HSE06": 2, "r²SCAN": -4, "PBEsol": 3}}, "with pure p spin": {"all_electron_a_in_HSE06_MHz": 131, "VASP's_error_percent": {"HSE06": 14, "r²SCAN": -21, "PBEsol": 31}}, "VASP's_error_in_b_in_HSE06_percent": -1}}}, "about_the_shells": "No symmetry was imposed on the runs. The approximate point group has those of the crystal's operations that keep the nearby atoms within 0.07 Å (0.2 Å in a flexible network, if its bonds match), and the main spins and their couplings within 15%, in HSE06 or on a mesh if one was run. Spins and tensors are averaged over it, since the supercell and its k-point often have less symmetry than the defect. Where they split like nuclei by more than that, the group found is too low. A shell is the nuclei of one element that lie about as far from the defect's middle and whose principal values match within about 5% of the largest, by symmetry or by chance. Its values are their mean, and its place, neighbours and axis are those of one of them. Only the defect's own atoms, those with the most spin and the most strongly coupled are given, and none that lies nearly as close to the defect's image in the next cell. The values are for one frozen structure, whose spin can be gathered on fewer atoms than ESR finds. A real centre that hops or tunnels between like distortions shows their average, and one on another of the host's sites may differ.", "approximate_point_group": "Cs", "shells": [{"nucleus": "¹H", "count": 1, "role": "the defect's own", "place_Å": "-0.18 -0.16 1.20", "from_the_nearest_atom_with_the_most_spin_Å": 4.08, "neighbours": "1 P at 1.51 Å", "spin_on_each_atom": {"HSE06": 0.206, "DD-PBE0": 0.195, "r²SCAN": 0.204, "PBEsol": 0.179, "PBEsol on the mesh": 0.18}, "spin_in_its_sphere_in_HSE06": {"s": 0.104, "p": -0.001}, "isotropic_a_MHz": {"HSE06": 405, "DD-PBE0": 377, "r²SCAN": 425, "PBEsol": 324, "PBEsol on the mesh": 328}, "axial_b_MHz": {"HSE06": 0.62, "DD-PBE0": 0.86, "r²SCAN": 0.96, "PBEsol": 1.27, "PBEsol on the mesh": 1.31}, "principal_values_in_HSE06_MHz": [406, 405, 404]}, {"nucleus": "⁶⁷Zn", "count": 1, "role": "the defect's own", "place_Å": "0.18 0.16 -1.20", "from_the_nearest_atom_with_the_most_spin_Å": 3.89, "neighbours": "4 P at 2.33 to 2.42 Å and 1 H at 2.44 Å", "spin_on_each_atom": {"HSE06": 0.034, "DD-PBE0": 0.033, "r²SCAN": 0.034, "PBEsol": 0.03, "PBEsol on the mesh": 0.032}, "spin_in_its_sphere_in_HSE06": {"s": 0.008, "p": 0.011, "d": 0.002}, "isotropic_a_MHz": {"HSE06": 36.4, "DD-PBE0": 35.3, "r²SCAN": 37.9, "PBEsol": 33.2, "PBEsol on the mesh": 37.0}, "axial_b_MHz": {"HSE06": 2.12, "DD-PBE0": 2.08, "r²SCAN": 2.19, "PBEsol": 1.92, "PBEsol on the mesh": 1.92}, "principal_values_in_HSE06_MHz": [40.6, 34.6, 33.8], "axis_of_b_in_HSE06": "-0.51 -0.51 0.70", "quadrupole_coupling_eQVzz/h_MHz": {"HSE06": 10.2, "DD-PBE0": 10.0, "r²SCAN": 9.86, "PBEsol": 9.92, "PBEsol on the mesh": 10.0}, "η_in_HSE06": 0.41}, {"nucleus": "⁶⁹Ga", "count": 1, "role": "the one with the most spin in HSE06", "place_Å": "-2.57 -2.59 -1.05", "neighbours": "4 P at 2.37 to 2.58 Å", "spin_on_each_atom": {"HSE06": 0.267, "DD-PBE0": 0.249, "r²SCAN": 0.255, "PBEsol": 0.225, "PBEsol on the mesh": 0.224}, "spin_in_its_sphere_in_HSE06": {"s": 0.109, "p": 0.146}, "isotropic_a_MHz": {"HSE06": 1719, "DD-PBE0": 1625, "r²SCAN": 1617, "PBEsol": 1478, "PBEsol on the mesh": 1489}, "axial_b_MHz": {"HSE06": 59.8, "DD-PBE0": 55.3, "r²SCAN": 58.8, "PBEsol": 48.5, "PBEsol on the mesh": 48.1}, "principal_values_in_HSE06_MHz": [1839, 1660, 1658], "axis_of_b_in_HSE06": "0.55 0.55 0.62"}, {"nucleus": "³¹P", "count": 1, "place_Å": "-1.09 -1.10 0.43", "from_the_nearest_atom_with_the_most_spin_Å": 2.58, "neighbours": "1 H at 1.51 Å, 3 Ga at 2.34 to 2.58 Å and 1 Zn at 2.42 Å", "spin_on_each_atom": {"HSE06": 0.098, "DD-PBE0": 0.1, "r²SCAN": 0.093, "PBEsol": 0.099, "PBEsol on the mesh": 0.097}, "spin_in_its_sphere_in_HSE06": {"s": 0.016, "p": -0.017, "d": 0.042}, "isotropic_a_MHz": {"HSE06": 366, "DD-PBE0": 366, "r²SCAN": 361, "PBEsol": 362, "PBEsol on the mesh": 335}, "axial_b_MHz": {"HSE06": -23.7, "DD-PBE0": -18.5, "r²SCAN": -23.5, "PBEsol": -12.1, "PBEsol on the mesh": -11.8}, "principal_values_in_HSE06_MHz": [397, 383, 319], "axis_of_b_in_HSE06": "0.55 0.55 0.63"}, {"nucleus": "⁶⁹Ga", "count": 2, "place_Å": "-2.66 0.12 1.68", "from_the_nearest_atom_with_the_most_spin_Å": 3.85, "neighbours": "4 P at 2.34 to 2.37 Å and 1 H at 2.54 Å", "spin_on_each_atom": {"HSE06": 0.02, "DD-PBE0": 0.019, "r²SCAN": 0.02, "PBEsol": 0.019, "PBEsol on the mesh": 0.02}, "spin_in_its_sphere_in_HSE06": {"s": 0.012, "p": 0.008, "d": 0.002}, "isotropic_a_MHz": {"HSE06": 195, "DD-PBE0": 193, "r²SCAN": 196, "PBEsol": 186, "PBEsol on the mesh": 197}, "axial_b_MHz": {"HSE06": 3.93, "DD-PBE0": 3.58, "r²SCAN": 4.09, "PBEsol": 3.05, "PBEsol on the mesh": 3.32}, "principal_values_in_HSE06_MHz": [203, 191, 191], "axis_of_b_in_HSE06": "0.81 -0.31 -0.50"}, {"nucleus": "³¹P", "count": 1, "place_Å": "-3.96 -3.98 0.28", "from_the_nearest_atom_with_the_most_spin_Å": 2.38, "neighbours": "4 Ga at 2.36 to 2.38 Å", "spin_on_each_atom": {"HSE06": 0.054, "DD-PBE0": 0.055, "r²SCAN": 0.055, "PBEsol": 0.053, "PBEsol on the mesh": 0.052}, "spin_in_its_sphere_in_HSE06": {"s": 0.006, "p": 0.02, "d": 0.003}, "isotropic_a_MHz": {"HSE06": 125, "DD-PBE0": 120, "r²SCAN": 128, "PBEsol": 114, "PBEsol on the mesh": 108}, "axial_b_MHz": {"HSE06": 13.9, "DD-PBE0": 14.1, "r²SCAN": 13.9, "PBEsol": 13.4, "PBEsol on the mesh": 13.4}, "principal_values_in_HSE06_MHz": [153, 112, 109], "axis_of_b_in_HSE06": "0.62 0.62 -0.48"}, {"nucleus": "⁶⁹Ga", "count": 1, "place_Å": "-5.32 -5.34 -1.08", "from_the_nearest_atom_with_the_most_spin_Å": 3.89, "neighbours": "4 P at 2.36 Å", "spin_on_each_atom": {"HSE06": 0.02, "DD-PBE0": 0.02, "r²SCAN": 0.019, "PBEsol": 0.021, "PBEsol on the mesh": 0.02}, "spin_in_its_sphere_in_HSE06": {"s": 0.006, "p": 0.008, "d": 0.003}, "isotropic_a_MHz": {"HSE06": 93.1, "DD-PBE0": 96.0, "r²SCAN": 93.1, "PBEsol": 97.3, "PBEsol on the mesh": 88.4}, "axial_b_MHz": {"HSE06": 4.34, "DD-PBE0": 4.2, "r²SCAN": 4.46, "PBEsol": 3.94, "PBEsol on the mesh": 3.78}, "principal_values_in_HSE06_MHz": [102, 89.6, 87.9], "axis_of_b_in_HSE06": "0.38 0.38 0.85"}, {"nucleus": "³¹P", "count": 2, "place_Å": "-3.95 -1.24 -2.44", "from_the_nearest_atom_with_the_most_spin_Å": 2.38, "neighbours": "4 Ga at 2.36 to 2.38 Å", "spin_on_each_atom": {"HSE06": 0.036, "DD-PBE0": 0.037, "r²SCAN": 0.036, "PBEsol": 0.036, "PBEsol on the mesh": 0.036}, "spin_in_its_sphere_in_HSE06": {"s": 0.004, "p": 0.013, "d": 0.002}, "isotropic_a_MHz": {"HSE06": 68.1, "DD-PBE0": 65.3, "r²SCAN": 68.8, "PBEsol": 59.2, "PBEsol on the mesh": 63.3}, "axial_b_MHz": {"HSE06": 9.27, "DD-PBE0": 9.55, "r²SCAN": 9.21, "PBEsol": 9.1, "PBEsol on the mesh": 9.09}, "principal_values_in_HSE06_MHz": [86.7, 59.7, 58.0], "axis_of_b_in_HSE06": "0.64 -0.42 0.65"}], "agreement_between_methods": {"about": "Each is against HSE06. The overlap is 1 − Σ|s − s′|/Σ(|s| + |s′|) over all atoms, and is 1 where their spins are the same. The counts and the mean are over the shells above that have a principal value of 5 MHz or more in HSE06, and the mean is of the changes' sizes, in the principal value whose axis lies nearest to that of HSE06's largest.", "DD-PBE0": {"overlap_of_the_atoms'_spins": 0.97, "shells_with_the_same_sign_of_a": "8 of 8", "same_strongest_shell": true, "mean_change_in_the_largest_principal_value_percent": 3}, "r²SCAN": {"overlap_of_the_atoms'_spins": 0.98, "shells_with_the_same_sign_of_a": "8 of 8", "same_strongest_shell": true, "mean_change_in_the_largest_principal_value_percent": 3}, "PBEsol": {"overlap_of_the_atoms'_spins": 0.92, "shells_with_the_same_sign_of_a": "8 of 8", "same_strongest_shell": true, "mean_change_in_the_largest_principal_value_percent": 9}}, "host_crystal": {"space_group": "F-43m", "primitive_cell_Å": ["2.7260 -2.7260 0.0000", "-2.7260 0.0000 -2.7260", "2.7260 2.7260 0.0000"], "supercell_matrix": [[-3, -6, -3], [-3, 0, 3], [-3, 0, -3]], "nearest_image_Å": 16.4}, "run_times": ["a rough start in PBEsol or PBEsol+U, an HSE06 relaxation, and the couplings in HSE06 and then in the three other methods, and in PBEsol on a mesh, in VASP (217 atoms): 8,881 s on 32 vCPUs (AMD EPYC)."]}